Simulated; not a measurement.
{"formula": "C2H12Cl2N8O10Sr", "space_group": "P-1", "property": "refractive index and optical absorption", "method": {"name": "r²SCAN+rVV10 by independent particles, moved to HSE06's gap, without excitons, local fields, phonons or spin–orbit coupling", "program": "dft", "known_error": "In our tests on 54 crystals with direct gaps over 1.2 eV, it missed the refractive index measured below the gap by 3% on average, while Abbe numbers were about a quarter too high, and absorption near the edge was often only half the measured."}, "notes": ["Local fields would lower the index and the absorption most for light polarised perpendicular to its chains.", "The onsets share the error of HSE06's gap. In our tests on 19 crystals other than halides to which it gave over 6 eV, HSE06 missed the measured gap, mostly an edge of absorption, by 0.65 eV on average, and was usually too narrow.", "The remaining notes are on the crystal's structure and ground state.", "The gap in r²SCAN+rVV10 is typically 20 to 30% too narrow, by our tests."], "structure": {"cell": {"a": 8.733, "b": 9.646, "c": 10.092, "alpha": 107.52, "beta": 107.6, "gamma": 104.94}, "sites": [["Sr", "2i", 0.2464, 0.4832, 0.5015], ["C", "2i", 0.108, 0.5503, 0.7866], ["C", "2i", 0.3725, 0.1956, 0.3373], ["O", "2i", 0.0584, 0.5259, 0.6488], ["O", "2i", 0.2069, -0.0121, 0.9175], ["O", "2i", 0.2126, 0.1081, 0.746], ["O", "2i", 0.2375, 0.795, 0.1981], ["O", "2i", 0.2638, 0.7046, 0.3929], ["O", "2i", 0.3048, 0.2667, 1.0076], ["O", "2i", 0.3525, 0.5982, 0.1986], ["O", "2i", 0.4323, 0.3413, 0.412], ["O", "2i", 0.4776, 0.1367, 0.93], ["O", "2i", 0.4835, 0.1397, 0.6155], ["N", "2i", 0.0351, 0.6171, 0.8752], ["N", "2i", 0.0871, 0.3247, 0.1885], ["N", "2i", 0.1506, 0.1624, 0.427], ["N", "2i", 0.2154, 0.0999, 0.3197], ["N", "2i", 0.2349, 0.5082, 0.8564], ["N", "2i", 0.3354, 0.4603, 0.7807], ["N", "2i", 0.3831, 0.789, 0.722], ["N", "2i", 0.454, 0.1228, 0.2648], ["H", "2i", 0.0202, 0.0984, 0.3768], ["H", "2i", 0.0283, 0.2058, 0.1505], ["H", "2i", 0.1019, 0.6664, 0.9905], ["H", "2i", 0.1811, 0.3462, 0.1493], ["H", "2i", 0.2019, 0.1412, 0.5206], ["H", "2i", 0.1947, -0.0163, 0.2867], ["H", "2i", 0.2768, 0.5356, 0.9699], ["H", "2i", 0.2961, 0.8305, 0.6721], ["H", "2i", 0.33, 0.3525, 0.7772], ["H", "2i", 0.3898, 0.8117, 0.8295], ["H", "2i", 0.4064, 0.004, 0.2094], ["H", "2i", 0.4613, 0.5376, 0.8426], ["Cl", "2i", 0.3006, 0.1242, 0.9009], ["Cl", "2i", 0.3455, 0.7401, 0.2953]], "relaxed_in": "r²SCAN+rVV10", "starting_structure": "a measured one from the Crystallography Open Database"}, "values": {"refractive_index_at_long_wavelengths": 1.59, "electronic_permittivity": 2.52, "refractive_index_at_589_nm": 1.6, "refractive_index_at_589_nm_by_polarisation": {"at 31° from b": 1.57, "at 61° from a": 1.59, "at 29° from a": 1.64}, "birefringence_at_long_wavelengths": 0.064, "birefringence_at_589_nm": 0.068, "abbe_number": 64, "onset_of_direct_absorption_at_1_per_μm_eV": 6.86, "onset_above_band_gap_eV": 0.43, "onset_of_direct_absorption_at_10_per_μm_eV": 7.19, "direct_absorption_at_589_nm_per_μm": 0, "efficiency_of_an_ideal_solar_cell_0.5_μm_thick_by_direct_absorption_percent": 0.0}, "ground_state": {"method": "r²SCAN+rVV10", "program": "dft", "energy_above_hull_meV_per_atom": 604, "magnetic_order": "none"}, "notes_on_the_results": {"notes": ["Every transition is moved up by 1.20 eV, which makes the least direct gap 6.43 eV, as in HSE06. That is also its band gap, to within 0.02 eV.", "The transition across r²SCAN+rVV10's least direct gap, at Γ, is weak: its Kane energy 2|p|²/m is 0.07 eV, as a mean over polarisations. That is summed over the 2 transitions within about 0.03 eV of the lowest. The first transition at that point whose mean Kane energy is 1 eV or more lies 0.90 eV higher.", "Direct absorption that is under 1 per μm, but can still matter in a thick piece, begins at the least direct gap of 6.43 eV.", "Some polarisation reaches 1 per μm at 6.70 eV, and at 7.32 eV all of them do, a spread of 0.62 eV. The first polarisation lies at 16° from a and the last nearly perpendicular to the ab plane, 87° apart.", "Up to 13 eV, the mean ε₂, smoothed by 0.1 eV, has peaks of 1.2 at 7.3 eV, 1.7 at 7.7 eV, 2.4 at 10.0 eV and 2.8 at 12.5 eV."]}, "run_times": {"this_property": ["HSE06 single point with band energies (70 atoms, 12 k-points, bands at 6 k-points): 34 s on 32 vCPUs (AMD EPYC).", "r²SCAN+rVV10 single point with independent-particle optics (70 atoms, 36 k-points, 325 bands, k·p interpolation between the k-points): 91 s on 16 vCPUs (AMD EPYC).", "r²SCAN+rVV10 single point with independent-particle optics (70 atoms, 36 k-points, 1 k-point for the optics, 125 empty bands): 61 s on 16 vCPUs (AMD EPYC).", "Together these used 59 vCPU-minutes."]}}